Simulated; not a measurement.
{"formula": "Sr6N2Te3", "space_group": "R-3c", "property": "electric field gradients and quadrupole couplings", "method": {"name": "r²SCAN+rVV10", "program": "dft", "known_error": "In our tests on 74 crystals, 83 quadrupole couplings of various elements lay typically 10% from the measured ones, and within 25% four times in five, though small ones can be far off."}, "notes": ["The gradients are for atoms at rest. Vzz is the tensor's principal value of largest size. A coupling is the size of eQVzz/h, for the isotope's tabulated quadrupole moment Q (Stone, IAEA, INDC(NDS)-0833, 2021). A site's number counts its element's sites in the structure's order.", "Spin–orbit coupling is left out, which can move the gradients at and beside Te. In our tests it moved some heavy elements' by next to nothing, and Bi's in Bi₂Se₃ by over half.", "The remaining notes are on the crystal's structure and ground state.", "The gap in r²SCAN+rVV10 is typically 20 to 30% too narrow, by our tests."], "values": {"sites": {"Sr": {"Vzz_1e21_V_per_m2": 8.19, "asymmetry": 0.33, "isotope": "87Sr", "quadrupole_coupling_size_MHz": 60.4, "highest_NQR_line_MHz": 9.98}, "N1": {"Vzz_1e21_V_per_m2": -2.62, "asymmetry": 0.0, "Vzz_axis": "along c", "isotope": "14N", "quadrupole_coupling_size_MHz": 1.29, "highest_NQR_line_MHz": 0.97}, "N2": {"Vzz_1e21_V_per_m2": -1.89, "asymmetry": 0.0, "Vzz_axis": "along c", "isotope": "14N", "quadrupole_coupling_size_MHz": 0.935, "highest_NQR_line_MHz": 0.701}, "Te": {"Vzz_1e21_V_per_m2": -5.23, "asymmetry": 0.4}}}, "structure": {"cell": {"a": 12.637, "c": 13.842}, "sites": [["Sr", "36f", 0.0253, 0.1638, 0.3807], ["N", "6a", 0, 0, 0.25], ["N", "6b", 0, 0, 0], ["Te", "18e", 0.3799, 0, 0.25]], "relaxed_in": "r²SCAN+rVV10", "starting_structure": "a guess, made by putting other elements into another crystal's structure, and relaxing or resizing it with learned potentials"}, "ground_state": {"method": "r²SCAN+rVV10", "program": "dft", "energy_above_hull_meV_per_atom": 0, "magnetic_order": "none"}, "notes_on_the_results": {"notes": ["By Löwdin's projections, N1's p orbital along the axis of Vzz holds 1.46 electrons, and the two across it 1.38 each on average; N2's p orbital along the axis of Vzz holds 1.44 electrons, and the two across it 1.38 each on average. These counts move charge from anions to cations, so they compare only between sites with like neighbours, and to about 0.03 electron. In our tests an imbalance of under 0.2 electron followed the gradient poorly."]}, "run_times": {"this_property": ["r²SCAN+rVV10 single point with electric field gradients (22 atoms, 80 k-points): 12 s on 16 vCPUs (AMD EPYC).", "r²SCAN+rVV10 single point (22 atoms, 80 k-points): 21 s on 16 vCPUs (AMD EPYC).", "Together these used 8.8 vCPU-minutes."]}}